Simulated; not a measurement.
{"formula": "SrAgSF", "space_group": "P4/nmm", "property": "relaxed structure and formation energy", "method": {"name": "r²SCAN", "program": "dft", "known_error": "On compounds other than oxides and halides in our tests, it missed measured formation enthalpies by 0.06 eV per atom and volumes by 1.6% on average. Its competing phases and elements may have used any of our builds. Put on one zero, their energies agreed within 0.13 meV per atom in nine of ten, but about one magnetic run in fifty ended in another state."}, "notes": ["A learned potential took the relaxation's first steps, and DFT finished it. No distortion of lower symmetry was looked for, except any that an order of spins or orbitals brings, so the crystal may be unstable against one.", "The hull is built from a list of measured and predicted phases of these elements, in the same method. Most of those were relaxed by a learned potential and then loosely by DFT, which in a few left the potential's cell as it was.", "In our tests the cohesive energies of 22 transition metals missed by 0.4 eV per atom on average, and a compound carries its elements' errors in proportion.", "r²SCAN puts Cu's and Ag's filled d levels too high, so such a compound's gap is typically 0.6 to 1.1 eV too narrow, and can close."], "structure": {"origin_choice": 2, "cell": {"a": 4.066, "c": 9.117}, "sites": [["Ag", "2a", 0.75, 0.25, 0], ["Sr", "2c", 0.25, 0.25, 0.345], ["S", "2c", 0.25, 0.25, 0.8067], ["F", "2b", 0.75, 0.25, 0.5]], "relaxed_in": "r²SCAN", "before_relaxation": {"source": "a calculated one from the Materials Project", "space_group": "P4/nmm", "origin_choice": 2, "cell": {"a": 4.109, "c": 9.13}, "sites": [["Ag", "2a", 0.75, 0.25, 0], ["Sr", "2c", 0.25, 0.25, 0.3439], ["S", "2c", 0.25, 0.25, 0.8083], ["F", "2b", 0.75, 0.25, 0.5]]}}, "values": {"formation_energy_eV_per_atom": -2.269, "energy_above_hull_meV_per_atom": 0, "cohesive_energy_eV_per_atom": 4.39, "band_gap_eV": 1.7, "gap_is_direct": true, "least_direct_gap_eV": 1.7, "density_g_per_cm3": 5.43, "volume_Å3_per_atom": 18.84, "magnetic_order": "none", "dimensions_of_bonding": 3, "is_polar": false, "nearest_neighbours_Å": {"Sr–F": 2.48, "Ag–S": 2.69}, "neighbours": {"Ag": "4 S at 2.69 Å and 4 Ag at 2.88 Å [AgS₄ tetrahedron, angles 98 to 115°]", "Sr": "4 F at 2.48 Å and 4 S at 3.19 Å", "S": "4 Ag at 2.69 Å and 4 Sr at 3.19 Å", "F": "4 Sr at 2.48 Å"}, "shortest_distances_of_other_pairs_Å": {"Ag–Sr": 3.75}, "lowest_mixture_of_other_formulas": [{"formula": "Ag2S", "space_group": "Cmcm", "share_of_atoms": 0.375, "formation_energy_eV_per_atom": -0.125, "structure_is_from": "the Materials Project"}, {"formula": "SrF2", "space_group": "Fm-3m", "share_of_atoms": 0.375, "formation_energy_eV_per_atom": -4.24, "structure_is_from": "the Materials Project"}, {"formula": "SrS", "space_group": "Fm-3m", "share_of_atoms": 0.25, "formation_energy_eV_per_atom": -2.464, "structure_is_from": "the Materials Project"}], "energy_above_that_mixture_meV_per_atom": -16}, "notes_on_the_results": {"notes": ["Through its 4 S, Ag shares edges with 4 Ag and 4 Sr, and corners with 4 Ag (Ag–S–Ag 98°) and 8 Sr. Through its 4 S and 4 F, Sr shares faces with 4 Sr, edges with 4 Ag and 4 Sr, and corners with 8 Ag and 4 Sr.", "The formation energy is relative to fcc Ag, fcc Sr (ferromagnetic in r²SCAN, unlike the real metal; the moments lower that metal by about 8 meV per Sr atom), orthorhombic S₈ and F₂ molecules.", "Another structure of this formula, one from our own calculations in space group P4bm, lies 3 meV per atom below the crystal, which counts as a tie, and has nearly the same volume.", "The relaxed crystal is itself among the listed phases, one from the Materials Project, and the Materials Project or the COD lists a sample in its space group.", "No moments survive from a start with parallel spins.", "The band gap is direct, at Γ."]}, "run_times": {"relaxation_and_ground_state": ["r²SCAN single point, 2 runs (8 atoms): 8 s (64 k-points, spin-polarised) and 8 s (256 k-points) on 4 vCPUs (AMD EPYC).", "r²SCAN relaxation (8 atoms, 64 k-points, 5 steps): 11 s on 4 vCPUs (AMD EPYC).", "r²SCAN single point with band energies, 2 runs (8 atoms, 64 k-points): 7 s (bands at 3 k-points) and 12 s (bands at 63 k-points) on 4 vCPUs (AMD EPYC).", "Together these used 3.1 vCPU-minutes."]}}